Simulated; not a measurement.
{"formula": "Rb2LaOsO6", "space_group": "Fm-3m", "property": "magnetic ground state among collinear orders", "method": {"name": "r²SCAN", "program": "dft", "known_error": "On oxides and halides that come out as metals without a U in our tests, it told rightly whether a magnet has a net moment or is an antiferromagnet in 25 of 44, and gave moments to 32 of 38 that have no magnetic order. Its competing phases and elements may have used any of our builds. Put on one zero, their energies agreed within 0.13 meV per atom in nine of ten, but about one magnetic run in fifty ended in another state."}, "notes": ["The moments are spins alone, and a site's is that within a sphere whose radius is about 0.4 of its atom's shortest bond. That holds only a third to three quarters of a 4d or 5d ion's spin.", "The values with spin–orbit coupling rest on a further run, with no atom moved and the spins started along c. All the others leave it out.", "The polarisation is averaged over about 0.1 eV.", "Without a U, r²SCAN can turn an insulating oxide or halide with moments into a metal.", "The magnetic orders were compared without spin–orbit coupling, which is strong on Os, and can change which is lowest.", "r²SCAN can give a metal moments that are too large, or that the real one lacks, and can choose the wrong order."], "caution": "Some of these results are doubtful; see the notes after them.", "structure": {"cell": {"a": 8.572}, "sites": [["Rb", "8c", 0.25, 0.25, 0.25], ["La", "4a", 0, 0, 0], ["Os", "4b", 0.5, 0.5, 0.5], ["O", "24e", 0.2803, 0, 0]], "relaxed_in": "r²SCAN", "starting_structure": "a calculated one from the Alexandria database"}, "values": {"magnetic_order": "ferromagnetic", "kind_of_order_is_decided_in_this_method": false, "net_moment_μB_per_formula_unit": 0.93, "magnetisation_T": 0.069, "site_moments_μB": {"Os": 0.4}, "spin_polarisation_at_fermi_level_percent": 75, "with_spin_orbit": {"sizes_of_spin_moments_μB": {"Os": 0.34}, "net_spin_moment_μB_per_formula_unit": 0.79}, "without_it_on_the_same_k_points": {"sizes_of_spin_moments_μB": {"Os": 0.39}, "net_spin_moment_μB_per_formula_unit": 0.9}, "list_of_orders": [{"order": "parallel spins", "energy_meV_per_magnetic_atom": 0}, {"order": "spins opposed in half of the Os–Os pairs at 6.06 Å (0.3 μB on Os)", "energy_meV_per_magnetic_atom": 1.9}, {"order": "no moments", "energy_meV_per_magnetic_atom": 13.6}]}, "ground_state": {"method": "r²SCAN", "program": "dft", "energy_above_hull_meV_per_atom": 11}, "notes_on_the_results": {"notes": ["By their coarse meshes of k-points, the list's energies can be several meV off.", "The magnetic order is undecided, since the lowest states are too close to rank with confidence. One of them has opposed spins and no net moment, and the values are for another.", "This is the lowest state found from eight collinear starts. The list's distances and energies, per Os, are from rougher runs with fewer k-points, on the structure relaxed from parallel spins. With the full k-points, and relaxed only where that promised a gain, the best other state lies 1.3 meV per Os higher.", "It isn't a half-metal: the minority spin has a gap of 1.42 eV, but the Fermi level lies 0.09 eV above it."]}}